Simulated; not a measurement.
{"formula": "Rb2NbF6", "space_group": "P-3m1", "property": "surface energy and band edges", "of": {"face": "(0 1 -1 1)", "termination": "2 F, with F at 0.97 Å beneath it as cut"}, "method": {"name": "r²SCAN on a slab, with HSE06 for the band edges that are marked so", "program": "dft", "known_error": "Magnets with a gap are untested, and on ten faces of other crystals ionisation energies were on average 0.8 eV too low in r²SCAN and 0.4 eV off in HSE06, and up to 1.7 and 1.1 too low."}, "notes": ["The slab was started in the crystal's magnetic order, and no other was tried at the face.", "The band edges are the crystal's own, and leave out the face's states in the gap.", "The moments are sizes, for each element's outermost atoms, however deep those lie. Each is within a sphere whose radius is about 0.4 of its atom's shortest bond, so a change in that bond at the face changes the value by that alone.", "The cut breaks 23.1 Rb–F (2.89 to 3.10 Å) bonds per nm², for the two new faces together.", "The slab's atoms weren't shaken in DFT, so any distortion that orders the orbitals at the face may have been missed. In our tests with a U on six faces whose ions have a choice of orbitals, shaking lowered two surface energies, by 12 and 23%.", "The slab is bare and stoichiometric. A learned potential (PET-OMat) chose its cut and starting positions, from which r²SCAN relaxed it, with its middle held. A reconstruction may have been missed.", "The remaining notes are on the crystal's structure and ground state.", "r²SCAN can choose the wrong magnetic order, or give one to a crystal that really has none."], "caution": "The crystal's structure or ground state is in some doubt; see the notes after the results.", "values": {"surface_energy_J_per_m2": 0.19, "ionisation_energy_eV": 3.78, "electron_affinity_eV": 2.89, "ionisation_energy_hse06_eV": 4.82, "electron_affinity_hse06_eV": 2.42, "gap_at_face_eV": 0.76, "filled_surface_states_above_valence_top_eV": 0.13, "tensile_surface_stress_averaged_over_directions_N_per_m": 0.3, "outer_atoms_move_out_from_slab_middle_A": {"F": -0.08}, "moment_within_spheres_of_topmost_atoms_μB": {"Nb": 0.47}, "their_moment_within_spheres_in_the_crystal_μB": {"Nb": 0.48}}, "structure": {"cell": {"a": 6.148, "c": 4.616}, "sites": [["Rb", "2d", "1/3", "2/3", 0.297], ["Nb", "1a", 0, 0, 0], ["F", "6i", 0.1605, 0.8395, 0.7807]], "relaxed_in": "r²SCAN", "starting_structure": "a measured one from the Crystallography Open Database", "slab": {"atoms": 90, "thickness_A": 17.4, "surface_cell": {"a": 6.15, "b": 14.09, "gamma": 90.0}}}, "ground_state": {"method": "r²SCAN", "program": "dft", "energy_above_hull_meV_per_atom": 0, "magnetic_order": "antiferromagnetic"}, "notes_on_the_results": {"notes": ["The remaining notes are on the crystal's structure and ground state.", "Learned potentials relaxed some other structures of this formula and put them higher, and DFT didn't calculate them, so one may still be lower.", "Without a U, the gap in r²SCAN of a compound with moments on an open d shell can be several times too narrow."]}, "run_times": {"this_property": ["The learned potential PET-OMat, first guess at the structure, which DFT may not use (18 atoms): 11 s on 4 vCPUs (AMD EPYC).", "The learned potential PET-OMat, screening and relaxations of candidate slabs, 4 runs: from 1.7 min (at most 96 atoms, 1 face) to 6.3 min (at most 96 atoms, 10 faces) on 16 vCPUs (AMD EPYC), summing to 14 min.", "r²SCAN relaxation in a fixed cell, 6 runs (spin-polarised, cell with vacuum): from 28 s (36 atoms, 16 k-points, 5 steps) to 2.1 min (90 atoms, 8 k-points, 5 steps) on 16 vCPUs (AMD EPYC), summing to 6.1 min.", "r²SCAN single point, 9 runs (spin-polarised): from 16 s (18 atoms, 140 k-points) to 82 s (90 atoms, 10 k-points, cell with vacuum) on 16 vCPUs (AMD EPYC), summing to 6.0 min.", "r²SCAN single point, 3 runs (spin-polarised): from 16 s (18 atoms, 100 k-points) to 52 s (36 atoms, 9 k-points, cell with vacuum) on 4 vCPUs (AMD EPYC), summing to 95 s.", "r²SCAN single point with band energies, 3 runs (spin-polarised, cell with vacuum): from 55 s (54 atoms, 25 k-points, bands at 7 k-points) to 2.7 min (90 atoms, 10 k-points, bands at 14 k-points) on 16 vCPUs (AMD EPYC), summing to 4.7 min.", "r²SCAN single point with band energies, 2 runs (18 atoms, bands at 1 k-point, spin-polarised): 5 s (36 k-points) and 7 s (72 k-points) on 4 vCPUs (AMD EPYC).", "HSE06 single point with band energies (18 atoms, 36 k-points, bands at 3 k-points, spin-polarised): 44 s on 16 vCPUs (AMD EPYC).", "HSE06 single point, 3 runs (spin-polarised, cell with vacuum): from 1.8 min (36 atoms, 9 k-points) to 7.0 min (54 atoms, 6 k-points) on 16 vCPUs (AMD EPYC), summing to 12 min.", "Together these used 12 vCPU-hours.", "These runs were for 3 cuts of its faces together."]}}